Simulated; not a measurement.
{"formula": "Na2BaH4", "space_group": "Cmcm", "property": "refractive index and optical absorption", "method": {"name": "r²SCAN+rVV10 by independent particles, moved to HSE06's gap, without excitons, local fields, phonons or spin–orbit coupling", "program": "dft", "known_error": "In our tests on 54 crystals with direct gaps over 1.2 eV, it missed the refractive index measured below the gap by 3% on average, while Abbe numbers were about a quarter too high, and absorption near the edge was often only half the measured."}, "notes": ["The onsets share the error of HSE06's gap. In our tests on 150 semiconductors to which it gave 1 to 4 eV, HSE06 missed the measured gap by 0.3 eV on average, and was up to about 1 eV too narrow in ionic ones.", "The remaining notes are on the crystal's structure and ground state.", "The gap in r²SCAN+rVV10 is typically 20 to 30% too narrow, by our tests."], "structure": {"cell": {"a": 3.686, "b": 11.142, "c": 11.145}, "sites": [["Na", "8f", 0, 0.3648, 0.064], ["Ba", "4c", 0, 0.1056, 0.25], ["H", "4a", 0, 0, 0], ["H", "4c", 0, 0.4373, 0.25], ["H", "8f", 0, 0.2825, 0.6171]], "relaxed_in": "r²SCAN+rVV10", "starting_structure": "a calculated one from the Alexandria database"}, "values": {"refractive_index_at_long_wavelengths": 1.8, "electronic_permittivity": 3.24, "refractive_index_at_589_nm": 1.86, "refractive_index_at_589_nm_by_polarisation": {"along a": 1.89, "along b": 1.86, "along c": 1.84}, "birefringence_at_long_wavelengths": 0.048, "birefringence_at_589_nm": 0.052, "abbe_number": 17, "onset_of_direct_absorption_at_1_per_μm_eV": 3.93, "onset_above_band_gap_eV": 0.01, "onset_of_direct_absorption_at_10_per_μm_eV": 4.84, "direct_absorption_at_589_nm_per_μm": 0, "efficiency_of_an_ideal_solar_cell_0.5_μm_thick_by_direct_absorption_percent": 0.1}, "ground_state": {"method": "r²SCAN+rVV10", "program": "dft", "energy_above_hull_meV_per_atom": 64, "magnetic_order": "none"}, "notes_on_the_results": {"notes": ["Every transition is moved up by 0.63 eV, which makes the least direct gap 3.93 eV, as in HSE06. That is also its band gap, to within 0.02 eV.", "The transition across r²SCAN+rVV10's least direct gap, at Γ, is allowed: its Kane energy 2|p|²/m is 1.32 eV, as a mean over polarisations (0.00 along a, 4.0 along b and 0.00 along c).", "Some polarisation reaches 1 per μm at 3.93 eV, and at 4.25 eV all of them do, a spread of 0.32 eV. By axis, it is first reached at 4.25 eV along a, 3.93 eV along b and 3.97 eV along c.", "Up to 11 eV, the mean ε₂, smoothed by 0.1 eV, has peaks of 6.6 at 5.7 eV and 3.5 at 8.0 eV."]}, "run_times": {"this_property": ["HSE06 single point with band energies (14 atoms, 24 k-points, bands at 4 k-points): 13 s on 16 vCPUs (Intel Xeon).", "r²SCAN+rVV10 single point with independent-particle optics (14 atoms, 80 k-points, 40-point k-mesh for the optics, 89 bands, k·p interpolation between the k-points): 69 s on 4 vCPUs (Intel Xeon).", "r²SCAN+rVV10 single point with independent-particle optics (14 atoms, 80 k-points, 1 k-point for the optics, 34 empty bands): 23 s on 4 vCPUs (Intel Xeon).", "Together these used 9.6 vCPU-minutes."]}}